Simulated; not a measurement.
{"formula": "Cu6Hg3As4S12", "space_group": "R3", "property": "point defect", "of": {"defect": "As vacancy", "site": ["As", "9b", 0.1698, 0.1164, 0.9906]}, "method": {"name": "r²SCAN supercell at one k-point, searched from several starting structures in PBEsol, corrected for its size, and set against HSE06's band edges", "program": "VASP 6.6.1, with our DFT code for the band edges and the permittivity, and pydefect 0.10.1 for the correction"}, "notes": ["At a charge of −1 or above, the vacancy's holes can bond the anions around it in many ways. So further starting structures brought those anions together, or moved one towards the empty site. The most promising new structures, if any, were also relaxed in r²SCAN, and count where it finds them clearly lower. A still lower one isn't ruled out.", "The remaining notes are on the crystal's structure and ground state.", "r²SCAN puts Cu's and Ag's filled d levels too high, so such a compound's gap is typically 0.6 to 1.1 eV too narrow, and can close."], "caution": "Some of these results are doubtful; see the notes after them.", "structure": {"cell": {"a": 13.78, "c": 9.332}, "sites": [["Cu", "9b", 0.0347, 0.5964, 0], ["Cu", "9b", 0.0515, 0.1551, 0.6728], ["Hg", "9b", 0.109, 0.3638, 0.9971], ["As", "3a", 0, 0, 0.3093], ["As", "9b", 0.1698, 0.1164, 0.9906], ["S", "9b", 0.0386, 0.6099, 0.754], ["S", "9b", 0.0588, 0.1665, 0.4266], ["S", "9b", 0.11, 0.3448, 0.7197], ["S", "9b", 0.1933, 0.1295, 0.7486]], "relaxed_in": "r²SCAN", "starting_structure": "a measured one from the Crystallography Open Database"}, "values": {"host_band_gap_eV": 1.25, "stable_charges": null, "transition_levels": [{"charges": "+1/-1", "above_valence_band_eV": 0.15, "below_conduction_band_eV": 1.1}, {"charges": "-1/-2", "above_valence_band_eV": null, "below_conduction_band_eV": null}], "formation_energy_with_fermi_level_at_valence_band_top_eV": {"+1": 1.5, "-1": 1.8, "-2": null, "-3": null}, "formation_energy_with_fermi_level_in_mid_gap_eV": null, "growth_for_these_energies": {"favours_the_defect": "most", "chemical_potentials_from_elements_at_0_K_eV": {"As": 0.0}, "in_equilibrium_with": ["the phases into which the crystal would decompose, in its place", "elemental As"]}, "unpaired_electrons": {"+1": 0, "-1": 0, "-2": null}}, "ground_state": {"method": "r²SCAN", "program": "our DFT code", "energy_above_hull_meV_per_atom": 29, "magnetic_order": "none"}, "notes_on_the_results": {"notes": ["Charges from +1 to −3 were calculated, in a supercell of 50 atoms whose images lie 10.1 Å apart. There, at one mean-value k-point, away from Γ, VASP relaxed 37 defect structures with PBEsol, and then, with r²SCAN, the best at each charge that the defect held. A relaxation stops, often at its first step in the second functional, once it is predicted to gain under 4 meV more in the first or 8 meV in the second, and that gain is counted. One that runs out of steps may have up to 50 meV left. The size correction (after Kumagai and Oba) uses a static permittivity of 15.3 to 15.5 by axis, from our DFT code's perturbation theory with r²SCAN. That functional gives this crystal a direct gap of only 0.53 eV, so the permittivity is a rough one, from a coarse k-mesh that avoids the points of high symmetry. Of two sites it is on the one that is lowest at a charge of −3, by 0.01 eV in PBEsol. Its other charges were started only there, and on another site its levels may differ.", "Aligned by the mean electrostatic potential, HSE06's valence-band top lies 0.53 eV below r²SCAN's, and its conduction-band bottom 0.17 eV above r²SCAN's, whose gap is 0.54 eV with the supercell's settings. These values leave out spin–orbit coupling, which hardly changes the ground state's gap. Unless it is said below, a deep level stays put while those edges move, so its depth changes by that edge's shift.", "The level (+1/−1) is where those two charges cross, but the charge 0 may be stable between them, since its hole might trap itself in so polar a crystal, and no distortion that would trap it was calculated. The charge of +1 may not be stable at all, since the state at a charge of 0 may lie lower.", "At a charge of −2, with one unpaired electron and 55% of the atoms' spin on one S and two Cu, its 3 nearest S (at first 2.28 to 2.33 Å away) move by up to 0.2 Å outwards and 0.3 Å inwards. At a charge of −1, one S atom nearby moves 2.5 Å, into the empty site, and then has 2 S at 2.10 Å. At a charge of +1, one S atom nearby moves 2.3 Å, into the empty site, and then has 2 S at 2.10 Å.", "These energies put the crystal 29 meV per atom above its competing phases of other formulas, which is within the functional's error, so it is taken as level with them, which narrows the chemical potentials' range or fixes them.", "This method gives each carrier all of its band edge's move from r²SCAN to HSE06, or none of it, though a carrier may really take a part. Carriers that several atoms near the defect share are given none, which may leave the calculated state too low at a charge of −2. That leaves the list of stable charges and the level (−1/−2) unsettled.", "With the Fermi level at the conduction-band bottom, Cu on As's site and a distant vacancy of Cu together seem to cost less, so there this vacancy may turn into such a pair. The closed shell at a charge of −3 didn't come out stable, but may be, since in r²SCAN the size correction and the valence-band top's move to HSE06's come to over two thirds of its level's height.", "The size correction reaches 1.8 eV, so the energy at a charge of −3 is less sure. The level (+1/−1) lies inside r²SCAN's own valence band, and would leave the gap if it moved with that edge to HSE06's. Only the nearest neighbours are listed, so longer bonds may be left out.", "Separate calculations, on this crystal or similar ones, suggest that, at a charge of −2 or −3, the vacancy may have a lower structure than this search found, in which an atom of another element has left its own site for the empty one. So the values that this is estimated to change most aren't given, and others may be off by some tenths of an eV. The other values and notes are for the structures that were found, which may persist behind a barrier that wasn't calculated."], "on_the_method": {"known_error": "This sort of defect wasn't checked systematically, but donors' levels deeper than 0.1 eV were 0.4 eV from measured ones on average, and anion vacancies' 0.6 eV; formation energies were 0.5 eV off for Schottky and Frenkel pairs, nearly all in halides, and a like calculation of neutral oxygen vacancies was 0.8 eV off."}}, "run_times": {"this_property": ["Our DFT code, HSE06 single point with band energies (25 atoms, 28 k-points, bands at 2 k-points): 4.8 min on 16 vCPUs (AMD EPYC).", "Our DFT code, r²SCAN single point with band energies (25 atoms, 54 k-points, bands at 4 k-points): 15 s on 16 vCPUs (AMD EPYC).", "Our DFT code, r²SCAN DFPT permittivity and Born charges with their ground state (25 atoms, 3×3×3 k-mesh): 11 min on 16 vCPUs (AMD EPYC).", "Our DFT code, r²SCAN DFPT Γ-point phonons with their ground state (25 atoms, 3×3×3 k-mesh): 2.9 min on 16 vCPUs (AMD EPYC).", "pydefect, finite-size charge corrections, 49 runs: 2 to 3 s each on 4 vCPUs, summing to 1.9 min.", "Its runs, timed or not, include those on the perfect crystal, and any on an element, but not those behind its hull of competing phases."]}}